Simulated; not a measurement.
{"formula": "BaGd2CuO5", "space_group": "Pnma", "property": "a calculation that gave no result", "of": "the electronic and static permittivities, Born charges and optical vibrations at Γ", "method": {"name": "the dielectric response, starting from the crystal as relaxed in r²SCAN", "program": "our DFT code", "in_general": "Perturbation theory gives the electronic permittivity and, except in most magnets, the Born charges. Where it can't take the ground state's functional, another stands in. Harmonic vibrations give the ions' part. Against measurements, r²SCAN's electronic permittivity was typically 5% off (HSE06's 2%), at worst 31% high or 66% low, and the top frequency 3%. Across 120 crystals, r²SCAN's static permittivity was typically 4% off below 20, and 21% above. Our DFT code gives the electrons' response and force constants. A repeat uses VASP. Our own scripts take slopes where runs give only forces or Berry phases, impose symmetry and sum rules, find the modes, and apply Gonze and Lee's formulas."}, "notes": ["Its times may leave out other runs that it had begun."], "structure": {"cell": {"a": 12.281, "b": 5.721, "c": 7.239}, "sites": [["Ba", "4c", 0.0944, 0.25, 0.0683], ["Gd", "4c", 0.212, 0.25, 0.6134], ["Gd", "4c", 0.4258, 0.25, 0.8953], ["Cu", "4c", 0.3393, 0.25, 0.2829], ["O", "4c", 0.401, 0.25, 0.5781], ["O", "8d", 0.0673, 0.5098, 0.6674], ["O", "8d", 0.2279, 0.0072, 0.3513]], "relaxed_in": "r²SCAN", "starting_structure": "a calculated one from the Materials Project"}, "notes_on_the_results": {"notes": ["The electrons settled in another magnetic state."]}, "run_times": {"this_calculation": ["Our DFT code, r²SCAN single point with Berry-phase polarisation (36 atoms, 60 k-points, spin-polarised): 5.9 min on 16 vCPUs (AMD EPYC)."]}}